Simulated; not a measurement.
{"formula": "NaBa3N", "space_group": "P6_3/mmc", "property": "magnetic moments under pressure", "method": {"name": "r²SCAN+rVV10, from cells of slightly less and more volume with the shape and atoms relaxed, at 0 K", "program": "dft", "known_error": "In our tests of r²SCAN on three strongly magnetic metals, the net moment's fall with pressure was within 12% of the measured one in two of them, but three times too small in YFe₂, and in 29 crystals whose d ln m/d ln V was 1 or more, another meta-GGA found no magnetic order in half, and typically differed by a factor of two in the rest."}, "caution": "Some of these results are doubtful; see the notes after them.", "structure": {"cell": {"a": 8.456, "c": 6.917}, "sites": [["Na", "2c", "1/3", "2/3", 0.25], ["Ba", "6h", 0.8572, 0.7144, 0.25], ["N", "2a", 0, 0, 0]], "relaxed_in": "r²SCAN+rVV10", "starting_structure": "a calculated one from the Materials Project"}, "values": {"log_moment_slope_with_log_volume": null, "hydrostatic_bulk_modulus_GPa": 11.8}, "ground_state": {"method": "r²SCAN+rVV10", "program": "dft", "energy_above_hull_meV_per_atom": 0, "magnetic_order": "ferromagnetic", "kind_of_order_is_decided_in_this_method": false}, "notes_on_the_results": {"notes": ["With 2% less and more volume (steps of 0.02 in ln V), and the shape and atoms relaxed, in the same magnetic order, the pressure changes by +0.24 and −0.23 GPa, which is a bulk modulus of 11.8 GPa. Each 1% of volume changes a by 0.39% and c by 0.22%.", "The integral of the spin density's size, which is 0.15 μB per atom, changes by −1.21% when squeezed and by +0.40% when stretched. Those make no single slope, as where the spin state changes. The squeezed side alone gives a d ln m/d ln V of 0.61 and the stretched side 0.20, and neither counts as a result.", "Its elastic constants didn't settle whether the structure is mechanically stable, and these results are for it with its symmetry kept.", "The remaining notes are on the crystal's structure and ground state.", "The magnetic order is undecided, since no order with opposed spins was tried. DFT often gives a metal weak moments that the real one lacks, so this one's may not be real."]}, "run_times": {"this_property": ["r²SCAN+rVV10 relaxation in a fixed cell, 5 runs (10 atoms, 252 k-points, spin-polarised): from 26 s (1 step) to 39 s (3 steps) on 16 vCPUs (AMD EPYC), summing to 2.8 min."]}}